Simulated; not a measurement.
{"formula": "YTaO4", "space_group": "C2/c", "property": "large polarons", "method": {"name": "r²SCAN, by Fröhlich's model and Feynman's solution of it, from the band masses, the Born charges and the vibrations at Γ", "program": "dft", "known_error": "In our tests on six simple semiconductors and halides, the electrons' coupling lay within 20% of the value that follows from measurements in five (listed by Devreese, arXiv:cond-mat/0004497) and was half of it in CuCl (whose measured phonon we took from memory), and holes, edges of d or f bands and compounds of Pb, Bi or Po weren't tested."}, "notes": ["Spin–orbit coupling is left out. Where an edge is made of the levels of Ta, other than s levels, it can change that carrier's mass severalfold, and the other values change with the mass.", "Masses are in electron masses, at the polar phonons' energy from each band edge, and α is the Fröhlich coupling. The model leaves out short-range forces, which can trap a carrier whatever its α.", "Here k is in the reciprocal vectors of the cell that is given.", "The remaining notes are on the crystal's structure and ground state.", "In a wide-gap oxide of Ti, V, Nb, Ta, Mo or W, the gap in r²SCAN is typically 0 to 15% below the measured edge of absorption, by our tests."], "values": {"electron_frohlich_coupling": null, "electron_polaron_binding_meV": null, "electron_polaron_mass_m_e": null, "hole_frohlich_coupling": 4.0, "hole_polaron_binding_meV": 296, "hole_polaron_mass_m_e": 7.4, "mean_longitudinal_polar_phonon_meV": 70}, "structure": {"cell": {"a": 6.991, "b": 10.968, "c": 5.06, "beta": 130.66}, "sites": [["Y", "4e", 0, 0.1315, 0.25], ["Ta", "4e", 0, 0.6019, 0.25], ["O", "8f", 0.1575, 0.2903, 0.6608], ["O", "8f", 0.2426, 0.4685, 0.2117]], "relaxed_in": "r²SCAN", "starting_structure": "a calculated one from the Materials Project"}, "ground_state": {"method": "r²SCAN", "program": "dft", "energy_above_hull_meV_per_atom": 0, "magnetic_order": "none"}, "notes_on_the_results": {"notes": ["ε∞ is 4.29 and ε₀ is 18.7, and 1/ε∞ − 1/ε₀, as a mean over directions, is 0.177. The longitudinal polar modes that screen most lie between 35 and 102 meV.", "Electrons, at a point near k = (0.09, 0.02, 0.36): the conductivity mass is 1.6, and α uses ⟨√m⟩² = 1.5. Summed over the polar modes, α is 3.12, and with a mean phonon of 70 meV the length √(ħ/2mω) is 6.0 Å. The polaron is bound by 228 meV, and its mass is 3.3. By direction and band, the masses run from about 0.90 to 2.8 or more, so one mass stands for them only roughly. So heavy a carrier, with so short a length, may really be a small polaron, which this model doesn't describe. None of these numbers for the electrons counts as a value, since in r²SCAN another valley at the zone-boundary point k = (0, 1, 0), or a flat stretch of the band, lies within 0.05 eV of their edge, and the model leaves that out.", "Holes, at Γ: the conductivity mass is 2.4, and α uses ⟨√m⟩² = 2.5. Summed over the polar modes, α is 4.00, and with a mean phonon of 70 meV the length √(ħ/2mω) is 4.7 Å. The polaron is bound by 296 meV, and its mass is 7.4. With the band's anisotropy, the coupling adds to the polaron's mass, to first order, as α = 4.88 would in a round band. By direction and band, the masses run from about 0.96 to 6.0 or more, so one mass stands for them only roughly. So heavy a carrier, with so short a length, may really be a small polaron, which this model doesn't describe. The band is no ellipsoid, and by a rough estimate its warping could change the polaron's mass by a tenth to a fifth. Another valley at a point near k = (0.37, 1, −0.38), 0.15 eV further from the gap, is left out.", "Each band within 0.12 eV of an edge is calculated out to 0.4 Å⁻¹ from it, and interpolated smoothly between the calculated directions. The conductivity mass is from the carriers' mean squared speed in those bands, by Boltzmann's weights. Their kT is set to two fifths of the phonons' energy, so that a parabolic band's current would be carried at that energy.", "For the coupling and the range of masses, a band is taken as a parabola in each direction, which understates α and the polaron's mass where it flattens further out. Where it doesn't reach the phonons' energy, the parabola is fitted where it comes nearest to that, and is rough. In the coupling, a split-off band counts by its Boltzmann factor at 300 K, or is left out if it's over 0.04 eV away and flat in some direction. A polaron's mass is the conductivity mass times the factor that Feynman's whole solution gives for the ellipsoid that best fits its band."]}, "run_times": {"this_property": ["r²SCAN DFPT Γ-point phonons, permittivity and Born charges with their ground state (12 atoms, 75 k-points, 144-point k-mesh for the field's response in a reduced basis): 4.8 min on 16 vCPUs (Intel Xeon).", "r²SCAN single point with band energies (12 atoms, 75 k-points, bands at 393 k-points): 6 s on 16 vCPUs (AMD EPYC).", "r²SCAN single point with band energies, 7 runs (12 atoms, 75 k-points): from 3 s (bands at 1 k-point) to 6 s (bands at 105 k-points) on 4 vCPUs (AMD EPYC), summing to 26 s.", "Together these used 80 vCPU-minutes."]}}